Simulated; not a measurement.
{"formula": "V2(SO4)3", "space_group": "C2/c", "property": "lattice thermal conductivity", "of": {"temperature_K": 600}, "method": {"name": "the phonons' Boltzmann equation with three-phonon, four-phonon and isotope scattering but none by spins, and wave-like tunnelling between branches, on forces from r²SCAN+U", "program": "The DFT code, phono3py 4.13 and FourPhonon 1.3, with our own scripts for the force constants", "known_error": "In our tests near 300 K, some in PBEsol, crystals that were too anharmonic for this method or had imaginary modes came out at 0.3 to 4 times the measured value."}, "notes": ["The crystal is taken as perfectly ordered, and any mixing of its elements on one kind of site, as in a solid solution, would usually lower the conductivity, and greatly if their masses differ widely.", "The forces are those of the ferromagnetic state that was calculated, at 0 K. Heat that the spins carry is left out, and so is their scattering of phonons. That scattering would lower the lattice's part, above all where the spins are disordered. In our test at 300 K, MnF₂, MnO and MnTe, and NiO and Fe₂O₃ with a U, came out at 0.7 to 1.4 times their measured conductivities, but Cr₂O₃ at 3.4 times.", "An element's sites are numbered in the order in which the structure lists them.", "Wavevectors q are in the reciprocal axes of the conventional cell.", "The remaining notes are on the crystal's structure and ground state.", "In our tests on oxides, the gap in r²SCAN with a U missed measured ones by 0.5 eV on average, and was about as often too wide as too narrow.", "r²SCAN+U can choose the wrong magnetic order, or give one to a crystal that really has none."], "caution": "Some of these results are doubtful; see the notes after them.", "values": {"conductivity_W_per_m_K": null}, "structure": {"cell": {"a": 12.728, "b": 7.934, "c": 8.643, "beta": 113.5}, "sites": [["V", "8f", 0.127, 0.2421, 0.0194], ["S", "4e", 0, 0.4408, 0.25], ["S", "8f", 0.1438, 0.135, 0.6644], ["O", "8f", 0.0198, 0.125, 0.6181], ["O", "8f", 0.0681, 0.3335, 0.1861], ["O", "8f", 0.0789, 0.4527, 0.8866], ["O", "8f", 0.1858, 0.0367, 0.1485], ["O", "8f", 0.1787, 0.2616, 0.5795], ["O", "8f", 0.2, 0.1682, 0.8584]], "relaxed_in": "r²SCAN+U (U = 1 eV on V)", "starting_structure": "a calculated one from the Alexandria database"}, "ground_state": {"method": "r²SCAN+U", "program": "dft", "energy_above_hull_meV_per_atom": 59, "magnetic_order": "ferromagnetic"}, "notes_on_the_results": {"notes": ["The conductivity isn't settled, since the calculation gives its phonons a mean width of 8.2% of their frequencies, which is too wide for the method, whose limit is 8%. That width may be the method's error, since the crystal has stiff bonds, with phonons up to 1372 cm⁻¹, and where such bonds swing, as in a molecular ion, this method can overstate four-phonon scattering. Without four-phonon scattering, whose calculated rates are unsure once they are so high, the mean width would be 3.8%. The fitted force constants give no imaginary phonon.", "The solution itself came to 1.36 W/(m K), as a mean over directions. That and the figures below may be far off, and count as no values. In our tests, crystals that were too anharmonic mostly came out at 0.4 to 0.9 times their measured conductivities, but CuI at 4 times. The force constants were fitted to the forces in 70 randomly displaced supercells, with Born charges found by perturbation theory with PBEsol+U, on the crystal as relaxed in that, with a U of 2.4 eV on V.", "By direction, the solution came to 1.36 W/(m K) along a, 1.25 along b and 1.56 along c, and its principal values are 1.25, 1.25 and 1.57. The lowest lies along b.", "The heat capacity is 2.99 MJ/(m³ K). In displacements as large as classical thermal motion's, the cubic forces are 19% of the harmonic ones. The strongest bonds set that figure, which says little of a loosely held atom. Over all the modes, most of which carry little heat, the phonons' widths are on average 8.2% of their frequencies, and would be 3.8% without four-phonon scattering. Four-phonon collisions make 43% of the scattering of those that carry the heat.", "Half of the heat is carried by phonons below 66 cm⁻¹, and nine tenths below 370, in a spectrum that reaches 1372 and whose widest gap runs from 886 to 1004. Half is carried by free paths of over 2.1 nm, in modes that hold 0.71% of the heat capacity. Half is carried by phonons that are faster than 2.7 km/s, and half by those that live longer than 0.80 ps. These medians follow whichever modes still carry the heat, so more scattering can raise them.", "By frequency, in steps of 100 cm⁻¹ from zero, the shares of the heat are 60, 15, 11, 6, 1, 1 and 1%, with 5% above 700. By branch, counted from the lowest at each wavevector, the first 6 carry 21, 26, 9, 2, 1 and 1%, and the other 96 together 40%.", "These are the 8 modes with the largest shares of the heat on this mesh of 150 wavevectors, each with its number of equivalent wavevectors, its frequency, speed and lifetime, and their joint share: branch 1 at q = (1/3, 0, 0), ×2, 35 cm⁻¹, 4.1 km/s, 6.3 ps, 5.4%; branch 1 at q = (0, 0, 1/5), ×2, 35 cm⁻¹, 4.1 km/s, 5.5 ps, 4.3%; branch 2 at q = (1/3, 0, −1/5), ×2, 36 cm⁻¹, 4.0 km/s, 5.1 ps, 4.1%; branch 2 at q = (1/3, 1/5, −1/5), ×4, 49 cm⁻¹, 3.6 km/s, 3.1 ps, 3.4%; branch 3 at q = (0, 0, 1/5), ×2, 57 cm⁻¹, 6.4 km/s, 1.5 ps, 2.9%; branch 2 at q = (1/3, 0, 0), ×2, 35 cm⁻¹, 3.9 km/s, 3.5 ps, 2.7%; branch 2 at q = (1/3, 1/5, 0), ×4, 51 cm⁻¹, 4.0 km/s, 1.9 ps, 2.6%; branch 2 at q = (0, 0, 1/5), ×2, 38 cm⁻¹, 4.2 km/s, 3.1 ps, 2.5%. The modes nearest Γ also stand for the longer waves that the mesh misses, so their shares, and those of the lowest frequencies, depend on the mesh. The four-phonon rates are sampled at random, so the lifetime and share of a mode that is scattered mostly that way can be far off.", "It would be 44% higher without four-phonon scattering, the same with one isotope of each element, and the same by relaxation times, which treat every collision as resisting the flow. Tunnelling between modes gives 62% of it, or 0.84 W/(m K), which is left out of the shares of the heat above. Our own correction for the longest sound waves, which phono3py's mesh samples poorly, gives 7% of the conductivity. In grains of 100 nm, whose walls scatter every phonon, it is 1.32 W/(m K), or 97% as much. That includes 0.84 W/(m K) of tunnelling, which was calculated again with the walls' scattering added to the modes' widths. Of the heat in those grains, tunnelling aside, half is carried below 70 cm⁻¹ and nine tenths below 381, and the lowest three branches carry 52%. With tunnelling, the conductivity within such a grain is 1.30 W/(m K) along a, 1.23 along b and 1.52 along c. Tunnelling isn't calculated again for the mean values without four-phonon scattering and with one isotope of each element, but is held at 0.84 W/(m K).", "By the fitted force constants, the lowest optical mode at Γ is 78 cm⁻¹, with 92% of its kinetic energy on O (47% on O2 and 34% on O3); and the lowest mode of the waves that double the cell, at q = (1/2, 1/2, 0), is 54 cm⁻¹, with 80% of its kinetic energy on O (32% on O2 and 24% on O3) and 11% on S. A mode can be low because its atoms are heavy, so these shares needn't show which atom is held most loosely.", "At 600 K its phonons are strongly damped. Heat then also shifts their frequencies, which is left out, and can change the value by a third or more. The widths and the four-phonon share may be too high, and the conductivity too low, since the crystal has stiff bonds, with phonons up to 1372 cm⁻¹, and where such bonds swing, as in a molecular ion, this method can overstate four-phonon scattering.", "A separate calculation of its harmonic spectrum, by frozen waves, found no imaginary mode at its own wavevectors.", "The remaining notes are on the crystal's structure and ground state.", "The crystal lies 59 meV per atom above another structure of this formula, one from the Materials Project in space group P2_1/c."]}, "run_times": {"this_property": ["Drawing of randomly displaced supercells: 4 s on 4 vCPUs (AMD EPYC).", "r²SCAN+U single point, 74 runs (spin-polarised): from 32 s (102 atoms, 4 k-points) to 21 min (170 atoms, 2×2×2 k-mesh) on 16 vCPUs, summing to 4.6 h.", "PBEsol+U single point, 2 runs (34 atoms, 24 k-points, spin-polarised): 24 to 45 s each on 4 vCPUs (Intel Xeon).", "PBEsol+U single point (34 atoms, 96 k-points, spin-polarised): 16 s on 16 vCPUs (AMD EPYC).", "PBEsol+U search for the lowest filling of the orbitals (34 atoms, 9 k-points, spin-polarised, light settings): 4.3 min on 4 vCPUs (Intel Xeon).", "PBEsol+U relaxation (34 atoms, 24 k-points, spin-polarised, 9 steps): 18 s on 16 vCPUs (AMD EPYC).", "PBEsol+U single point with band energies, 2 runs (34 atoms, 96 k-points, spin-polarised): 38 s (bands at 61 k-points) and 60 s (bands at 5 k-points) on 16 vCPUs.", "PBEsol+U DFPT permittivity and Born charges with their ground state (34 atoms, 60 k-points, 96-point k-mesh for the field's response in a reduced basis, spin-polarised): 15 min on 16 vCPUs (Intel Xeon).", "phono3py and FourPhonon, phonon Boltzmann transport with three-phonon scattering and randomly sampled four-phonon processes, after a fit of force constants to given forces (34 atoms, 150 three-phonon q-points): 15 min on 16 vCPUs (AMD EPYC).", "Together these used 83 vCPU-hours."]}}